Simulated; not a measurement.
{"conductor": "TiSi2 (C49)", "space_group": "Cmcm (63)", "shape": "a free-standing wire along [001]", "atoms_in_the_bare_cut's_repeat": "Ti6Si12", "nominal_diameter_nm_at_r²SCAN's_lattice": 0.95, "series": ["The wires of TiSi2 (C49) along [001]"], "about": "The ballistic conductance counts the channels that are open along the current, with the atoms at rest. It's the most that this perfect periodic structure could pass, with ideal contacts, and isn't a resistivity: a real line conducts far less once it's longer than a mean free path, and roughness can scatter its surface's states most.", "method": "Plane-wave PAW DFT in VASP, in r²SCAN, PBEsol and RPBE, at 450 eV, with the datasets Si and Ti_pv, about 11 Å of vacuum and no dipole correction. The structure is r²SCAN's, and in PBEsol and RPBE it's scaled evenly to that method's own bulk volume, without being relaxed again. The self-consistent run, which gives the work function, has a Gaussian smearing of 0.06 eV, and k-points that span 60 Å or more. In its fixed potential we took the bands and their slopes at 46 k-points in r²SCAN, on a mesh that is 3 times as fine near the Fermi level. Our own script then continued each level linearly across its cell of that mesh, found the chemical potential at 300 K, and averaged the number of open channels over the electrons' energies. The bulk's values are calculated likewise, along the same direction. The nominal diameter and cross-section are those of a cylinder that holds the conductor's atoms at the bulk's mean volume for an atom. The excess energy is at 0 K, over as much of the bulk crystal as its atoms make. 1 fΩ m² is 10⁻¹⁵ Ω m², and one quantum is 77.5 µS.", "structure_found_by": "Of the round cuts of about this diameter through the crystal, we took the one that breaks the fewest bonds for its girth and keeps near the formula, by a count of bonds and not by DFT. It keeps r²SCAN's bulk lattice along its axis, in the shortest repeat. PBEsol relaxed all its atoms, both as cut and from a shaken start with no symmetry. The shaken one ended no lower, to within 7 meV, so r²SCAN then relaxed the other. Longer repeats and other packings weren't searched, so it needn't be the lowest form, and a real wire might reconstruct or break up. r²SCAN's relaxation has 0.1 eV of smearing, and k-points that span 80 Å or more. With those it also tried a start with parallel moments and one with mixed signs. The cell is 0.012 eV lower with moments, so it was relaxed again with them, and the other methods start from those. Each method's final run also started from larger moments, whose state is taken, with no further relaxation, if it's over 3 meV lower. r²SCAN was also searched again with its final run's settings, from parallel and mixed moments, and the lowest settled state is taken if it's over 3 meV lower, in that method alone and with no further relaxation. Another magnetic order may be lower still.", "tests": "Our sums gave free electrons' exact conductance within 1% in one, two and three dimensions, but they can miscount at a node or a small gap, usually upwards, unless the mesh there is very fine. Several metals' bulk conductances are within about 1% of those that a second code, our DFT code, gave by another method, and CoSi's and CuAl2's within 3%. A finer mesh moved most tested bulks' by at most about 1%. In six wires, of Cu, Ru, Mo, NiAl, CoSi and NbAs, a cutoff of 600 eV, 5 Å more vacuum or denser k-points in the self-consistent run moved r²SCAN's conductance by at most 1.3%, its excess energy by 0.2% and its work function by 0.09 eV (2%). Two other settings matter more. ", "lab_check": "The conductance hasn't been checked against measurements. The work functions missed our check, on 24 clean faces of ten elements, in films of 1.5 nm or more, against Derry, Kern and Worth's recommended values (as arXiv:1902.07811 quotes them). On average r²SCAN's were 0.28 eV (5.9%) off, PBEsol's 0.20 eV (4.2%) and RPBE's 0.41 eV (8.7%), mostly too low, where our mark was 5%. Their changes between faces were 38 to 43% off, against a mark of 35%, though about 89% had the right sign.", "doubts": ["Some of these results are doubtful; see the notes after them."], "results": {"r²SCAN": {"ballistic_conductance_along": {"[001]": {"in_quanta_of_2e2_over_h": 3.44, "per_area_of_the_cross_section_per_fOhm_m2": 0.372, "the_bulk's_per_fOhm_m2": 0.375, "over_the_bulk's": 0.993, "quanta_with_the_chemical_potential_shifted_by_eV": {"-0.2": 5.36, "-0.1": 4.37, "+0.1": 2.29, "+0.2": 3.75}, "percent_in_the_up_spin": 50, "conductivity_over_the_bulk's_if_all_states_had_one_lifetime": 0.517}}, "density_of_states_at_the_chemical_potential_per_eV_and_atom_of_the_conductor": 0.378, "the_bulk's_density_of_states": 0.249, "work_function_eV": 4.25, "excess_energy_eV_per_atom": 0.875, "excess_energy_per_nominal_surface_J_m2": 2.36, "moments_in_the_atoms'_spheres_muB": {"least": -0.12, "most": 0.12, "sum": 0.0}}, "PBEsol": {"lengths_scaled_by": 0.994, "ballistic_conductance_along": {"[001]": {"in_quanta_of_2e2_over_h": 3.87, "per_area_of_the_cross_section_per_fOhm_m2": 0.424, "the_bulk's_per_fOhm_m2": 0.383, "over_the_bulk's": 1.11, "quanta_with_the_chemical_potential_shifted_by_eV": {"-0.2": 5.92, "-0.1": 5.5, "+0.1": 2.41, "+0.2": 4.34}, "conductivity_over_the_bulk's_if_all_states_had_one_lifetime": 0.621}}, "density_of_states_at_the_chemical_potential_per_eV_and_atom_of_the_conductor": 0.494, "the_bulk's_density_of_states": 0.263, "work_function_eV": 4.27, "excess_energy_eV_per_atom": 0.907, "excess_energy_per_nominal_surface_J_m2": 2.48, "moments_in_the_atoms'_spheres_muB": "none"}, "RPBE": {"lengths_scaled_by": 1.0098, "ballistic_conductance_along": {"[001]": {"in_quanta_of_2e2_over_h": 3.81, "per_area_of_the_cross_section_per_fOhm_m2": 0.404, "the_bulk's_per_fOhm_m2": 0.366, "over_the_bulk's": 1.11, "quanta_with_the_chemical_potential_shifted_by_eV": {"-0.2": 6.09, "-0.1": 4.87, "+0.1": 2.48, "+0.2": 4.55}, "conductivity_over_the_bulk's_if_all_states_had_one_lifetime": 0.588}}, "density_of_states_at_the_chemical_potential_per_eV_and_atom_of_the_conductor": 0.49, "the_bulk's_density_of_states": 0.27, "work_function_eV": 4.13, "excess_energy_eV_per_atom": 0.764, "excess_energy_per_nominal_surface_J_m2": 2.02, "moments_in_the_atoms'_spheres_muB": "none"}}, "agreement_on_the_conductance_per_area": {"[001]": {"range_across_methods_as_percent_of_their_mean": 13, "it_is": "within 3% of the bulk's in at least one method"}}, "inside_the_wire": {"about": "In r²SCAN. The shares of the conductance along [001] weigh each state by its projections on the atoms' spheres, which favour d orbitals.", "a_bond_joins_atoms_of_the_ideal_cut_within_A": 3.1, "percent_of_the_bulk's_bonds_lost": 28, "mean_change_in_a_bond's_length_percent": -0.4, "widest_distance_across_between_nuclei_A": 8.1, "percent_of_atoms_that_lost_a_bond": 67, "percent_of_the_conductance_on_those": 70}, "structure_in_r²SCAN": {"repeat_A": [[3.5662, 0.0, 0.0]], "currents'_directions": {"[001]": [1.0, 0.0, 0.0]}, "atoms_A": [["Ti", 2.675, 5.075, 9.713], ["Si", 0.892, 3.228, 9.3], ["Si", 0.892, 6.922, 9.3], ["Ti", 0.892, 5.075, 7.286], ["Si", 2.675, 3.249, 7.511], ["Si", 2.675, 6.901, 7.511], ["Si", 0.892, 5.075, 11.855], ["Si", 2.675, 3.206, 11.538], ["Si", 2.675, 6.944, 11.538], ["Ti", 2.675, 1.418, 9.535], ["Ti", 2.675, 8.732, 9.535], ["Ti", 0.892, 1.562, 7.307], ["Si", 2.675, 5.075, 5.298], ["Ti", 0.892, 8.588, 7.307], ["Si", 0.892, 3.264, 5.385], ["Si", 0.892, 6.886, 5.386], ["Si", 0.892, 1.584, 11.459], ["Si", 0.892, 8.566, 11.459]], "their_moments_muB": [0.0, 0.0, 0.0, 0.0, 0.0, 0.0, 0.0, 0.01, -0.01, -0.11, 0.11, 0.02, 0.0, -0.02, 0.01, -0.01, 0.0, 0.0]}, "notes_on_the_results": {"doubts": ["It has moments in r²SCAN, unlike the bulk in these runs. r²SCAN tends to overestimate a metal's moments, so they may be too large or spurious.", "Its moments gain only 12 meV, on few k-points, and weren't checked on denser ones, which removed some such gains in other wires."]}, "run_times": ["r²SCAN relaxation of a bulk crystal, in VASP, 2 runs (6 atoms): 96 to 441 s each on 16 vCPUs (AMD EPYC, Intel Xeon).", "r²SCAN bands of a bulk crystal, in VASP (6 atoms): 3,177 s on 32 vCPUs (Intel Xeon).", "PBEsol relaxation of a bulk crystal, in VASP, 2 runs (6 atoms): 54 to 194 s each on 16 vCPUs (AMD EPYC, Intel Xeon).", "PBEsol bands of a bulk crystal, in VASP (6 atoms): 1,319 s on 32 vCPUs (Intel Xeon).", "RPBE relaxation of a bulk crystal, in VASP, 2 runs (6 atoms): 70 to 260 s each on 16 vCPUs (AMD EPYC, Intel Xeon).", "RPBE bands of a bulk crystal, in VASP (6 atoms): 2,417 s on 32 vCPUs (AMD EPYC).", "PBEsol relaxation of a wire, in VASP, 2 runs (18 atoms): 283 to 322 s each on 32 vCPUs (AMD EPYC).", "r²SCAN relaxation of a wire, in VASP, 2 runs (18 atoms): 521 to 611 s each on 32 vCPUs (AMD EPYC).", "r²SCAN single point of a wire, in VASP, 5 runs (18 atoms): 443 to 1,528 s each on 32 vCPUs (AMD EPYC, Intel Xeon).", "r²SCAN bands of a wire, in VASP (18 atoms): 1,467 s on 32 vCPUs (AMD EPYC).", "r²SCAN single point of a bulk crystal, in VASP (6 atoms): 249 s on 16 vCPUs (AMD EPYC).", "PBEsol bands of a wire, in VASP (18 atoms): 617 s on 32 vCPUs (AMD EPYC).", "PBEsol single point of a wire, in VASP (18 atoms): 166 s on 32 vCPUs (AMD EPYC).", "PBEsol single point of a bulk crystal, in VASP (6 atoms): 103 s on 16 vCPUs (AMD EPYC).", "RPBE bands of a wire, in VASP (18 atoms): 506 s on 32 vCPUs (AMD EPYC).", "RPBE single point of a wire, in VASP (18 atoms): 235 s on 32 vCPUs (AMD EPYC).", "RPBE single point of a bulk crystal, in VASP (6 atoms): 110 s on 16 vCPUs (Intel Xeon)."]}